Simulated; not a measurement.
{"formula": "BaRhIrB2", "space_group": "I-4m2", "property": "relaxed structure and formation energy", "method": {"name": "r²SCAN", "program": "dft", "known_error": "On alloys and other crystals with few anions or none in our tests, it missed measured formation enthalpies by 0.05 eV per atom and volumes by 1.5% on average. Its competing phases and elements may have used one too. Put on one zero, their energies agreed within 0.13 meV per atom in nine of ten, but about one magnetic run in fifty ended in another state."}, "notes": ["A learned potential took the relaxation's first steps, and DFT finished it. No distortion of lower symmetry was looked for, except any that an order of spins or orbitals brings, so the crystal may be unstable against one.", "The values with spin–orbit coupling rest on a further run, with no atom moved. All the others leave it out.", "The hull is built from a list of measured and predicted phases of these elements, in the same method. Most of those were relaxed by a learned potential and then loosely by DFT, which in a few left the potential's cell as it was.", "In our tests the cohesive energies of 22 transition metals missed by 0.4 eV per atom on average, and a compound carries its elements' errors in proportion.", "The states at the Fermi level are averaged over about 0.1 eV.", "Our list of phases has no other structure of this formula, so none was compared."], "structure": {"cell": {"a": 3.925, "c": 11.448}, "sites": [["Ba", "2a", 0, 0, 0], ["Rh", "2c", 0, 0.5, 0.25], ["Ir", "2d", 0, 0.5, 0.75], ["B", "4e", 0, 0, 0.3169]], "relaxed_in": "r²SCAN", "before_relaxation": {"source": "a calculated one from the Alexandria database", "space_group": "I-4m2", "cell": {"a": 3.945, "c": 11.53}, "sites": [["Ba", "2a", 0, 0, 0], ["Rh", "2c", 0, 0.5, 0.25], ["Ir", "2d", 0, 0.5, 0.75], ["B", "4e", 0, 0, 0.318]]}}, "values": {"formation_energy_eV_per_atom": -0.604, "energy_above_hull_meV_per_atom": 0, "cohesive_energy_eV_per_atom": 6.0, "band_gap_eV": 0.0, "states_at_fermi_level_per_eV_per_atom": 0.22, "unenhanced_sommerfeld_coefficient_mJ_per_K2_per_mol_of_atoms": 0.51, "density_g_per_cm3": 8.55, "volume_Å3_per_atom": 17.64, "magnetic_order": "none", "formation_energy_with_spin_orbit_eV_per_atom": -0.596, "band_gap_with_spin_orbit_eV": 0.0, "states_at_fermi_level_with_spin_orbit_per_eV_per_atom": 0.21, "dimensions_of_bonding": 3, "is_polar": false, "nearest_neighbours_Å": {"Ir–B": 2.11, "Rh–B": 2.11, "Ba–Rh": 3.47}, "neighbours": {"Ba": "4 Rh at 3.47 Å, 4 Ir at 3.47 Å, 10 B (8 at 3.48 and 2 at 3.63 Å) and 4 Ba at 3.93 Å", "Rh": "4 B at 2.11 Å, 4 Ir at 2.78 Å and 4 Ba at 3.47 Å", "Ir": "4 B at 2.11 Å, 4 Rh at 2.78 Å and 4 Ba at 3.47 Å", "B": "2 Rh at 2.11 Å, 2 Ir at 2.11 Å and 4 Ba at 3.48 Å"}, "shortest_distances_of_other_pairs_Å": {"Rh–Rh": 3.93, "Ir–Ir": 3.93}, "lowest_mixture_of_other_formulas": [{"formula": "BaIr2B2", "space_group": "I4/mmm", "share_of_atoms": 0.5, "formation_energy_eV_per_atom": -0.604, "structure_is_from": "the Materials Project"}, {"formula": "BaRh2B2", "space_group": "I4/mmm", "share_of_atoms": 0.5, "formation_energy_eV_per_atom": -0.58, "structure_is_from": "the Materials Project"}], "energy_above_that_mixture_meV_per_atom": -12}, "notes_on_the_results": {"notes": ["The formation energy is relative to bcc Ba, fcc Rh, fcc Ir and α-rhombohedral B.", "The relaxed crystal is itself among the listed phases, one from Alexandria.", "No lower state came from starting with parallel spins.", "Its electrons could fill whole bands, but these overlap the next by at least 0.79 eV."]}, "run_times": {"relaxation_and_ground_state": ["The learned potential PET-MAD, first guess at the structure, which DFT may not use (5 atoms): 13 s on 4 vCPUs (AMD EPYC).", "r²SCAN single point, 5 runs (5 atoms): from 8 s to 15 s (both of those: 400 k-points, spin-polarised, light settings) on 4 vCPUs (AMD EPYC), summing to 54 s.", "r²SCAN relaxation (5 atoms, 400 k-points, 5 steps): 16 s on 4 vCPUs (AMD EPYC).", "r²SCAN single point with band energies (5 atoms, 512 k-points, bands at 210 k-points): 20 s on 4 vCPUs (AMD EPYC).", "r²SCAN single point with density of states (5 atoms, 243 k-points, 1,944-point k-mesh for the density of states): 14 s on 4 vCPUs (AMD EPYC).", "r²SCAN+SOC single point with density of states (5 atoms, 243 k-points, 1,944-point k-mesh for the density of states): 17 s on 16 vCPUs (AMD EPYC).", "Together these used 12 vCPU-minutes."]}}